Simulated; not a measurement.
{"formula": "Sc3WC3", "space_group": "Cmcm", "property": "plasma frequency and Fermi velocity", "method": {"name": "r²SCAN", "program": "The DFT code and BoltzTraP2 26.3.1", "known_error": "In our tests on 28 metals, its plasma frequencies missed the measured ones by 13% in the median and were mostly too high, most of all in the magnets Fe and FeSn, at 1.7 and 2.6 times the measured."}, "notes": ["BoltzTraP2 interpolated the bands from 456 irreducible k-points. The sums over the Fermi surface are at 300 K, without spin–orbit coupling. The plasma frequency is Drude's, unscreened. All electrons are taken to have one mean free path λ, which isn't calculated. Correlations that make electrons heavier are left out."], "structure": {"cell": {"a": 8.589, "b": 9.673, "c": 4.752}, "sites": [["Sc", "4c", 0, 0.1114, 0.25], ["Sc", "8g", 0.229, 0.3817, 0.25], ["W", "4c", 0, 0.6767, 0.25], ["C", "4c", 0, 0.8751, 0.25], ["C", "8g", 0.2229, 0.6202, 0.25]], "relaxed_in": "r²SCAN", "starting_structure": "a calculated one from the Alexandria database"}, "values": {"plasma_frequency_eV": 2.63, "rms_fermi_velocity_1e5_m_per_s": 2.63, "resistivity_times_mean_free_path_1e-16_ohm_m2": 21.4, "lowest_plasma_frequency_eV": 1.73, "highest_plasma_frequency_eV": 3.81, "resistivity_times_mean_free_path_along_best_axis_1e-16_ohm_m2": 11.5, "resistivity_times_mean_free_path_along_worst_axis_1e-16_ohm_m2": 39.3}, "ground_state": {"method": "r²SCAN", "program": "dft", "energy_above_hull_meV_per_atom": 52, "magnetic_order": "none"}, "notes_on_the_results": {"notes": ["The plasma frequency is 3.81 eV along c, 1.80 along a and 1.73 along b, with a root mean square of 2.63. On their own k-mesh, these sums have 0.54 states per eV and atom at the Fermi level.", "The resistivity times λ is 11.5 × 10⁻¹⁶ Ω m² along c, 35.3 along a and 39.3 along b, with a harmonic mean of 21.4."]}, "run_times": {"this_property": ["r²SCAN single point with band energies, 5 runs (14 atoms, 216 k-points): from 11 s (bands at 173 k-points) to 20 s (bands at 320 k-points) on 16 vCPUs (AMD EPYC), summing to 79 s.", "BoltzTraP2, band interpolation and Boltzmann transport, 3 runs (14 atoms, 5 bands): from 4 s (75 irreducible k-points) to 5 s (456 irreducible k-points) on 4 vCPUs (AMD EPYC), summing to 13 s.", "Together these used 22 vCPU-minutes."]}}